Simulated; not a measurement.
{"material": "amorphous Hf₀.₆Sc₀.₄O₁.₈ on monolayer MoTe₂", "family": "amorphous insulators on monolayer channels", "design": {"channel": "MoTe2", "host": "Hf", "guest": "Sc", "share": 0.4, "nitrogen": 0}, "what": "one periodic stack of amorphous Hf₀.₆Sc₀.₄O₁.₈ and monolayer MoTe₂, with two interfaces", "formula": "Hf30Mo12Sc20H8O94Te24", "method": "A stack is periodic, with one perfect trigonal prismatic sheet of 12 formula units between the two faces of a film of the insulator. The film was melted and quenched alone by the learned potential PET-MAD, with every mass set to 25 u, and four hydrogens on each face, which extra anions balance (two H₂O in an oxide). Restraints kept it within 21 Å, the anions apart, and each hydrogen on an anion near its face. That potential, with D3's dispersion, laid the sheet on the film and set the stack's height. Then r²SCAN+rVV10 relaxed its atoms for up to about eight steps at Γ, and r²SCAN at one other k-point lined up the sheet and the film's middle by the potentials at their atoms. The insulator's edges are medians over 6 cells of the glass alone, which PET-MAD quenched and r²SCAN relaxed. They are from PBE0 with 1/ε∞ of exact exchange, in one snapshot of PET-MAD's zero-point and 300 K vibrations. The sheet is cut from the 2H crystal, as r²SCAN+rVV10 relaxes that. Its edges are the free sheet's in HSE06, each moved as spin–orbit coupling moves r²SCAN's. The code is our DFT code, but for the crystal, the spin–orbit shifts and the glass's ε∞, which are VASP's.", "check_against_measurements": {"summary": "This method failed its check, against 20 barriers for holes by photoemission on MoS₂ and WS₂ of one or more layers. A change of insulator was 1.31 eV off (root mean square), where 0.5 was allowed and predicting no change gives 1.28. The values were 1.0 eV off, and the worst, one each of TiO₂ and ZnO, 2.5 eV. Three changes of channel on silica were 0.95 eV off, against 0.57. Six conduction edges by internal photoemission were from 0.4 eV too low to 1.4 eV too high. These figures are from before hydrogen was tethered to the anions in the melt. The channel's gap, which the barrier for electrons subtracts, is unchecked, as are the density, the permittivity and the bonds.", "properties": {}}, "caveats": ["The barriers rest on the dipoles of the film's faces, which the potential and the assumed amount of hydrogen set, and the standard errors leave that out. The potential feels no long-range field, and nothing keeps a film unpolarised. So a stack's barriers are for the film's middle, between faces whose own can differ by 2 eV. An insulator that is grown on a sheet may meet it quite differently, and its screening of the sheet's gap isn't included.", "A stack has a gap if r²SCAN gives it over 0.3 eV at its one k-point. The others are averaged in, and the mean is unsound if they are the majority.", "By our own rule, a cell is partly crystallised if its cations' strongest Bragg peak is over half a perfect crystal's. Glassy ones have 0.15 to 0.4 of it, and some lie between.", "The hybrid's gaps of these glasses can miss those of real films by about 2 eV either way. Silica's is 9.9 eV against a measured 8.9 (Afanas'ev and Stesmans, 2000).", "The quick quench leaves defects in some films, such as molecules of water, or silicon with under four anions."], "this_stack": {"electron_barrier_ev": 1.783, "hole_barrier_ev": 2.918, "r2scan_gap_at_one_k_point_ev": 1.517}, "mean_of_all_stacks": {"electron_barrier_ev": 2.076, "hole_barrier_ev": 2.625, "percent_with_a_gap": 100.0}, "partly_crystallised": false, "strongest_bragg_peak_of_the_cations": 0.353, "closest_pair_across_without_hydrogen": {"atoms": "Te–O", "angstrom": 3.18}, "hydrogens_on_no_anion": 0, "oxygens_with_two_or_more_hydrogens": 0, "quench_ps": 14.1, "structure_from_learned_potential": {"lattice_angstrom": [[12.271, 0.0, 0.0], [-6.135, 10.627, 0.0], [0.0, 0.0, 24.678]], "sites_fractional": [["Mo", 0.1653, 0.6598, 0.0833], ["Te", 0.8318, 0.3288, 0.0127], ["Te", 0.8319, 0.3242, 0.1574], ["Mo", 0.3323, 0.9932, 0.0836], ["Te", 0.9967, 0.6588, 0.0114], ["Te", 0.0008, 0.6611, 0.1574], ["Mo", 0.1655, 0.1598, 0.0834], ["Te", 0.8319, 0.8266, 0.0123], ["Te", 0.8312, 0.8268, 0.1564], ["Mo", 0.3321, 0.4925, 0.0831], ["Te", 0.9995, 0.16, 0.0107], ["Te", 0.9992, 0.16, 0.1563], ["Mo", 0.499, 0.8268, 0.0823], ["Te", 0.1651, 0.4923, 0.0105], ["Te", 0.166, 0.4932, 0.1559], ["Mo", 0.4976, 0.3248, 0.0847], ["Te", 0.1646, 0.9921, 0.0109], ["Te", 0.1659, 0.9938, 0.1563], ["Mo", 0.6644, 0.6583, 0.0843], ["Te", 0.3322, 0.3251, 0.0105], ["Te", 0.3312, 0.3265, 0.1566], ["Mo", 0.8321, 0.9947, 0.0838], ["Te", 0.4989, 0.6583, 0.01], ["Te", 0.4981, 0.6604, 0.1556], ["Mo", 0.6642, 0.1598, 0.0839], ["Te", 0.3312, 0.8264, 0.0102], ["Te", 0.3332, 0.8263, 0.1555], ["Mo", 0.8326, 0.4935, 0.0862], ["Te", 0.4977, 0.1593, 0.0107], ["Te", 0.4983, 0.1588, 0.1574], ["Mo", 0.9992, 0.8262, 0.0845], ["Te", 0.666, 0.4895, 0.0134], ["Te", 0.6639, 0.4926, 0.1578], ["Mo", 0.999, 0.3262, 0.0837], ["Te", 0.6665, 0.995, 0.0103], ["Te", 0.6639, 0.9923, 0.1558], ["O", 0.5535, 0.5903, 0.749], ["O", 0.7642, 0.2426, 0.8006], ["O", 0.0662, 0.8589, 0.6876], ["Sc", 0.7302, 0.5847, 0.7307], ["O", 0.8741, 0.7019, 0.789], ["O", 0.5183, 0.2428, 0.4065], ["O", 0.318, 0.0691, 0.5546], ["O", 0.1495, 0.5023, 0.5448], ["O", 0.6118, 0.4863, 0.6702], ["O", 0.9796, 0.9522, 0.7702], ["Hf", 0.8221, 0.5902, 0.8565], ["O", 0.028, 0.1098, 0.6988], ["Hf", 0.0886, 0.8263, 0.4865], ["Hf", 0.8033, 0.8389, 0.805], ["O", 0.2486, 0.1579, 0.428], ["Sc", 0.4955, 0.6424, 0.4372], ["Hf", 0.3617, 0.2477, 0.5779], ["O", 0.1614, 0.4025, 0.6337], ["Hf", 0.2198, 0.4256, 0.8164], ["O", 0.7116, 0.5929, 0.3676], ["O", 0.9946, 0.7436, 0.4211], ["O", 0.1848, 0.7073, 0.4909], ["O", 0.557, 0.1936, 0.5192], ["Sc", 0.8685, 0.329, 0.7268], ["O", 0.2149, 0.5765, 0.7739], ["O", 0.512, 0.2334, 0.6317], ["O", 0.4847, 0.018, 0.4323], ["O", 0.8166, 0.0111, 0.8059], ["O", 0.4638, 0.1754, 0.8414], ["O", 0.389, 0.8862, 0.5473], ["Hf", 0.387, 0.1392, 0.7065], ["Sc", 0.0473, 0.6412, 0.6868], ["Hf", 0.5807, 0.4142, 0.3656], ["O", 0.2597, 0.4042, 0.7357], ["O", 0.7141, 0.3655, 0.337], ["O", 0.9002, 0.2983, 0.3486], ["Hf", 0.1743, 0.6774, 0.8293], ["O", 0.9983, 0.1496, 0.4684], ["O", 0.8968, 0.2441, 0.9041], ["O", 0.8776, 0.7959, 0.8751], ["Hf", 0.8102, 0.681, 0.4317], ["O", 0.8502, 0.7649, 0.6181], ["O", 0.5995, 0.7746, 0.3889], ["O", 0.0291, 0.4723, 0.6968], ["Hf", 0.7307, 0.3474, 0.5039], ["O", 0.8588, 0.5775, 0.6708], ["Sc", 0.3153, 0.4982, 0.578], ["Sc", 0.6343, 0.3037, 0.8077], ["Sc", 0.7545, 0.7677, 0.5493], ["Sc", 0.0404, 0.0469, 0.417], ["Hf", 0.3868, 0.9864, 0.8234], ["Hf", 0.9898, 0.0721, 0.5394], ["O", 0.4089, 0.5966, 0.6716], ["O", 0.4282, 0.2949, 0.7448], ["O", 0.6069, 0.7301, 0.5959], ["Hf", 0.9233, 0.9151, 0.6759], ["O", 0.0251, 0.4651, 0.4295], ["O", 0.1229, 0.486, 0.8666], ["O", 0.7626, 0.7771, 0.7236], ["O", 0.7718, 0.9381, 0.6552], ["O", 0.1876, 0.2243, 0.5576], ["Sc", 0.4403, 0.9097, 0.7018], ["O", 0.6571, 0.1195, 0.3095], ["O", 0.5455, 0.8394, 0.4845], ["Sc", 0.4333, 0.442, 0.6992], ["O", 0.3517, 0.9824, 0.6532], ["O", 0.3484, 0.4972, 0.4967], ["O", 0.8814, 0.7078, 0.5162], ["Sc", 0.1299, 0.2203, 0.6385], ["Hf", 0.9832, 0.1449, 0.7719], ["O", 0.1432, 0.2275, 0.8141], ["Hf", 0.5381, 0.841, 0.5681], ["Hf", 0.2065, 0.6913, 0.5746], ["O", 0.0884, 0.7042, 0.7606], ["Sc", 0.8674, 0.4248, 0.3906], ["O", 0.2552, 0.0383, 0.766], ["O", 0.9525, 0.1822, 0.5979], ["O", 0.4174, 0.2996, 0.5018], ["O", 0.4834, 0.0749, 0.7524], ["Sc", 0.9852, 0.3832, 0.595], ["Hf", 0.2257, 0.5331, 0.697], ["O", 0.5533, 0.9803, 0.8357], ["O", 0.5003, 0.8343, 0.6478], ["Hf", 0.396, 0.1291, 0.4631], ["Hf", 0.8989, 0.6411, 0.589], ["Hf", 0.3768, 0.8471, 0.4651], ["Hf", 0.6896, 0.3825, 0.6491], ["Hf", 0.0888, 0.8674, 0.773], ["Sc", 0.4811, 0.0677, 0.583], ["O", 0.9923, 0.1372, 0.3637], ["O", 0.8245, 0.0256, 0.2587], ["O", 0.3414, 0.6799, 0.4288], ["O", 0.2615, 0.1489, 0.6515], ["Hf", 0.7186, 0.9014, 0.4375], ["Hf", 0.5891, 0.751, 0.6832], ["Hf", 0.5297, 0.5531, 0.8302], ["O", 0.0344, 0.0044, 0.6088], ["O", 0.7711, 0.4874, 0.4476], ["O", 0.6288, 0.7553, 0.8387], ["O", 0.5697, 0.848, 0.7473], ["O", 0.7697, 0.4039, 0.8668], ["O", 0.7664, 0.2733, 0.437], ["O", 0.987, 0.5878, 0.8567], ["Sc", 0.8342, 0.1175, 0.3245], ["O", 0.7468, 0.4666, 0.5729], ["Hf", 0.4746, 0.7893, 0.8218], ["Sc", 0.1819, 0.9634, 0.6184], ["O", 0.8658, 0.8781, 0.4167], ["Sc", 0.9868, 0.2706, 0.4132], ["O", 0.2282, 0.6927, 0.6589], ["O", 0.2637, 0.9366, 0.4571], ["O", 0.8018, 0.9393, 0.5251], ["O", 0.1763, 0.3778, 0.4246], ["O", 0.6332, 0.0345, 0.581], ["O", 0.004, 0.3269, 0.7896], ["O", 0.3725, 0.3891, 0.8444], ["Hf", 0.3111, 0.3403, 0.4494], ["O", 0.3652, 0.6779, 0.5664], ["O", 0.6551, 0.5776, 0.8958], ["O", 0.0196, 0.5737, 0.5998], ["O", 0.6642, 0.4933, 0.8059], ["O", 0.1892, 0.8621, 0.838], ["O", 0.4543, 0.4586, 0.4045], ["O", 0.3822, 0.3969, 0.6186], ["Sc", 0.6311, 0.146, 0.3902], ["Hf", 0.9293, 0.3801, 0.8539], ["O", 0.0554, 0.9705, 0.4957], ["O", 0.3516, 0.8294, 0.7724], ["O", 0.4969, 0.3741, 0.2956], ["Sc", 0.6805, 0.0591, 0.77], ["O", 0.391, 0.5974, 0.8342], ["O", 0.8102, 0.2964, 0.6438], ["O", 0.7417, 0.0527, 0.3991], ["O", 0.7206, 0.3728, 0.7295], ["O", 0.6668, 0.6918, 0.4768], ["O", 0.3376, 0.7809, 0.8708], ["O", 0.852, 0.1592, 0.7198], ["O", 0.6261, 0.0594, 0.6909], ["Sc", 0.3047, 0.2047, 0.8255], ["Hf", 0.768, 0.0998, 0.6405], ["O", 0.2194, 0.0896, 0.8844], ["Hf", 0.1904, 0.5344, 0.4645], ["O", 0.1056, 0.7994, 0.573], ["O", 0.8712, 0.3417, 0.5349], ["H", 0.8601, 0.972, 0.2547], ["H", 0.7066, 0.3182, 0.3046], ["H", 0.4256, 0.3811, 0.2851], ["H", 0.5975, 0.0515, 0.2872], ["H", 0.8199, 0.1649, 0.9], ["H", 0.1858, 0.0009, 0.8896], ["H", 0.6646, 0.641, 0.9214], ["H", 0.8746, 0.8291, 0.9104]]}, "structure_after_r2scan": {"lattice_angstrom": [[12.271, 0.0, 0.0], [-6.135, 10.627, 0.0], [0.0, 0.0, 24.678]], "sites_fractional": [["Mo", 0.1139, 0.6126, 0.0841], ["Te", 0.7812, 0.2814, 0.0147], ["Te", 0.7841, 0.2814, 0.1575], ["Mo", 0.2837, 0.9505, 0.085], ["Te", 0.9474, 0.6142, 0.0108], ["Te", 0.9518, 0.6158, 0.1586], ["Mo", 0.1147, 0.1124, 0.0847], ["Te", 0.7833, 0.7835, 0.0155], ["Te", 0.7835, 0.7819, 0.1567], ["Mo", 0.2838, 0.451, 0.0843], ["Te", 0.9504, 0.1152, 0.0116], ["Te", 0.9526, 0.1171, 0.1586], ["Mo", 0.4531, 0.7812, 0.0844], ["Te", 0.1163, 0.4477, 0.011], ["Te", 0.1176, 0.4493, 0.1577], ["Mo", 0.4517, 0.2797, 0.0857], ["Te", 0.1174, 0.948, 0.0114], ["Te", 0.1172, 0.9486, 0.1584], ["Mo", 0.6128, 0.6105, 0.0852], ["Te", 0.2843, 0.2811, 0.0127], ["Te", 0.2829, 0.282, 0.1567], ["Mo", 0.7838, 0.9538, 0.086], ["Te", 0.4506, 0.6145, 0.0106], ["Te", 0.4494, 0.6143, 0.1581], ["Mo", 0.6125, 0.1113, 0.0861], ["Te", 0.2837, 0.782, 0.0125], ["Te", 0.2836, 0.7806, 0.1562], ["Mo", 0.7836, 0.4515, 0.086], ["Te", 0.4503, 0.1143, 0.0116], ["Te", 0.4489, 0.1136, 0.1595], ["Mo", 0.9538, 0.7817, 0.0851], ["Te", 0.6156, 0.4446, 0.0128], ["Te", 0.6163, 0.4476, 0.159], ["Mo", 0.9532, 0.2819, 0.0848], ["Te", 0.6174, 0.9499, 0.0117], ["Te", 0.6154, 0.947, 0.1593], ["O", 0.5705, 0.605, 0.7479], ["O", 0.7825, 0.2583, 0.8012], ["O", 0.0757, 0.8736, 0.6863], ["Sc", 0.747, 0.6022, 0.7298], ["O", 0.894, 0.7213, 0.7895], ["O", 0.5309, 0.2531, 0.4056], ["O", 0.3296, 0.0801, 0.5539], ["O", 0.1602, 0.5117, 0.5435], ["O", 0.6258, 0.4962, 0.6713], ["O", 0.9953, 0.9685, 0.7746], ["Hf", 0.8387, 0.6067, 0.8571], ["O", 0.0404, 0.1185, 0.699], ["Hf", 0.1, 0.8368, 0.4857], ["Hf", 0.8182, 0.8549, 0.8071], ["O", 0.2585, 0.1665, 0.4269], ["Sc", 0.5058, 0.6489, 0.4353], ["Hf", 0.3737, 0.2593, 0.5768], ["O", 0.1759, 0.4114, 0.6315], ["Hf", 0.2333, 0.4389, 0.8153], ["O", 0.7181, 0.6005, 0.3683], ["O", 0.0063, 0.7577, 0.4199], ["O", 0.1956, 0.7177, 0.4899], ["O", 0.5686, 0.2056, 0.5194], ["Sc", 0.8828, 0.3374, 0.727], ["O", 0.2208, 0.5831, 0.7709], ["O", 0.5256, 0.2436, 0.6324], ["O", 0.4962, 0.0286, 0.4336], ["O", 0.8292, 0.0253, 0.807], ["O", 0.4882, 0.2065, 0.8349], ["O", 0.3982, 0.895, 0.5475], ["Hf", 0.3978, 0.1492, 0.7049], ["Sc", 0.0585, 0.6454, 0.685], ["Hf", 0.5886, 0.422, 0.3636], ["O", 0.2701, 0.411, 0.7341], ["O", 0.7288, 0.3831, 0.3347], ["O", 0.9054, 0.3044, 0.3484], ["Hf", 0.1882, 0.6893, 0.8273], ["O", 0.0067, 0.1579, 0.467], ["O", 0.9205, 0.2683, 0.9067], ["O", 0.8869, 0.8064, 0.8777], ["Hf", 0.8211, 0.6911, 0.4314], ["O", 0.8607, 0.7759, 0.6174], ["O", 0.6095, 0.787, 0.389], ["O", 0.0401, 0.4754, 0.6919], ["Hf", 0.7432, 0.3589, 0.5035], ["O", 0.872, 0.5898, 0.6695], ["Sc", 0.3265, 0.5065, 0.5757], ["Sc", 0.6587, 0.3271, 0.8075], ["Sc", 0.7618, 0.7748, 0.5493], ["Sc", 0.0496, 0.0549, 0.415], ["Hf", 0.3895, 0.0111, 0.8254], ["Hf", 0.0006, 0.0822, 0.5378], ["O", 0.4229, 0.6091, 0.6725], ["O", 0.4331, 0.3051, 0.743], ["O", 0.6176, 0.7421, 0.5971], ["Hf", 0.934, 0.9267, 0.6745], ["O", 0.0358, 0.4752, 0.4279], ["O", 0.139, 0.4986, 0.8656], ["O", 0.7782, 0.7935, 0.7249], ["O", 0.7812, 0.9481, 0.655], ["O", 0.2011, 0.2382, 0.5562], ["Sc", 0.4505, 0.9206, 0.7051], ["O", 0.6651, 0.1296, 0.3104], ["O", 0.5573, 0.8517, 0.4857], ["Sc", 0.4482, 0.4563, 0.6977], ["O", 0.3612, 0.9921, 0.6531], ["O", 0.3592, 0.5074, 0.4949], ["O", 0.8915, 0.7179, 0.5152], ["Sc", 0.1392, 0.2282, 0.6377], ["Hf", 0.9979, 0.1552, 0.7727], ["O", 0.1591, 0.236, 0.8158], ["Hf", 0.5468, 0.8504, 0.5694], ["Hf", 0.2175, 0.701, 0.5734], ["O", 0.0991, 0.7131, 0.757], ["Sc", 0.8778, 0.4351, 0.3891], ["O", 0.2661, 0.0487, 0.7646], ["O", 0.9633, 0.1918, 0.5979], ["O", 0.4278, 0.309, 0.5003], ["O", 0.4887, 0.083, 0.7517], ["Sc", 0.9973, 0.3931, 0.5955], ["Hf", 0.2387, 0.5408, 0.6954], ["O", 0.5592, 0.9993, 0.8374], ["O", 0.5098, 0.8468, 0.6492], ["Hf", 0.4062, 0.1388, 0.462], ["Hf", 0.9106, 0.6525, 0.588], ["Hf", 0.388, 0.8566, 0.4652], ["Hf", 0.704, 0.3938, 0.6491], ["Hf", 0.0966, 0.8738, 0.7716], ["Sc", 0.4919, 0.0783, 0.5829], ["O", 0.0007, 0.1454, 0.3624], ["O", 0.799, 0.9965, 0.2672], ["O", 0.3533, 0.69, 0.4287], ["O", 0.2726, 0.1603, 0.6494], ["Hf", 0.728, 0.9109, 0.4385], ["Hf", 0.6011, 0.7664, 0.6852], ["Hf", 0.5454, 0.5716, 0.8297], ["O", 0.046, 0.017, 0.6077], ["O", 0.787, 0.5001, 0.4478], ["O", 0.6424, 0.7704, 0.8399], ["O", 0.5794, 0.862, 0.7494], ["O", 0.7868, 0.4208, 0.8677], ["O", 0.7777, 0.2841, 0.4369], ["O", 0.0011, 0.5994, 0.854], ["Sc", 0.8394, 0.1197, 0.3241], ["O", 0.758, 0.4775, 0.5728], ["Hf", 0.4852, 0.809, 0.8263], ["Sc", 0.1926, 0.974, 0.6175], ["O", 0.8744, 0.8873, 0.4164], ["Sc", 0.9947, 0.2791, 0.412], ["O", 0.2385, 0.6989, 0.657], ["O", 0.2749, 0.9467, 0.4566], ["O", 0.814, 0.9479, 0.525], ["O", 0.1846, 0.3854, 0.4245], ["O", 0.6428, 0.0446, 0.5823], ["O", 0.02, 0.3373, 0.7893], ["O", 0.3882, 0.4062, 0.843], ["Hf", 0.32, 0.3486, 0.4486], ["O", 0.3759, 0.6865, 0.566], ["O", 0.6677, 0.5865, 0.8958], ["O", 0.0302, 0.5839, 0.5977], ["O", 0.6842, 0.5143, 0.8047], ["O", 0.1926, 0.8645, 0.8358], ["O", 0.4637, 0.4666, 0.4042], ["O", 0.4019, 0.4125, 0.6162], ["Sc", 0.6428, 0.1539, 0.391], ["Hf", 0.9452, 0.3953, 0.8536], ["O", 0.0671, 0.9816, 0.4946], ["O", 0.3596, 0.8392, 0.7764], ["O", 0.4949, 0.3739, 0.297], ["Sc", 0.692, 0.0717, 0.7726], ["O", 0.405, 0.6125, 0.8277], ["O", 0.8204, 0.3051, 0.6436], ["O", 0.7541, 0.0637, 0.3999], ["O", 0.74, 0.3882, 0.7293], ["O", 0.6764, 0.7018, 0.4761], ["O", 0.3433, 0.7794, 0.8745], ["O", 0.8661, 0.1687, 0.7197], ["O", 0.6394, 0.0717, 0.6935], ["Sc", 0.3284, 0.2286, 0.8199], ["Hf", 0.7785, 0.1108, 0.6414], ["O", 0.2851, 0.0838, 0.8754], ["Hf", 0.2004, 0.5438, 0.4631], ["O", 0.116, 0.81, 0.5719], ["O", 0.8826, 0.3526, 0.5352], ["H", 0.7989, 0.9186, 0.2641], ["H", 0.7171, 0.3245, 0.3059], ["H", 0.4699, 0.4108, 0.269], ["H", 0.6074, 0.0633, 0.2868], ["H", 0.8386, 0.1953, 0.9119], ["H", 0.2017, 0.018, 0.8854], ["H", 0.6754, 0.6425, 0.925], ["H", 0.8686, 0.8267, 0.9134]]}, "definitions": "The barrier for holes is the channel's valence edge less the insulator's, and that for electrons is the insulator's conduction edge less the channel's. By our own rule, the glass's valence edge passes over one filled level for every 20 anions, which in oxides usually puts it 0.2 to 0.7 eV under the highest, and with nitrogen can put it further. Its conduction edge passes over up to as many empty levels that are spread over fewer than ten atoms.", "run_times": ["r²SCAN and HSE06 on the channel in our DFT code, 2 runs (3 to 12 atoms): 17 to 235 s each on 16 vCPUs (AMD EPYC, Intel Xeon).", "melt, quench and vibrations of the glass with PET-MAD, 6 runs (98 atoms): 1,134 to 1,281 s each on 4 vCPUs (Intel Xeon).", "r²SCAN relaxation of the glass in our DFT code, 6 runs (98 atoms): 154 to 332 s each on 16 vCPUs (AMD EPYC, Intel Xeon).", "levels of the glass in our DFT code, once with HSE06 and twice with dielectric-dependent PBE0, 6 runs (98 atoms): 350 to 711 s each on 16 vCPUs (AMD EPYC, Intel Xeon).", "melt and quench of the film with PET-MAD, 16 runs (152 atoms): 2,460 to 2,853 s each on 4 vCPUs (AMD EPYC).", "relaxation of the sheet on the film with PET-MAD and D3, 16 runs (188 atoms): 469 to 1,089 s each on 4 vCPUs (AMD EPYC).", "r²SCAN+rVV10 relaxation of the stack in our DFT code, 16 runs (188 atoms): 131 to 362 s each on 16 vCPUs (AMD EPYC, Intel Xeon)."]}